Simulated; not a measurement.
{"formula": "Sr3Cr2O8", "space_group": "C2", "property": "orbital make-up of the electronic states", "method": {"name": "r²SCAN+U (U = 1 eV on Cr), with Löwdin's projections of the states", "program": "our DFT code", "known_error": "In our tests on eleven compounds of Cr to Ni, VASP's U, which acts on other orbitals than our DFT code's, gave the d states 1 to 9 points more of the valence edge, in one made the lowest empty state another band's, and moved the d states' centre up by up to 0.4 eV and the anion's p down by up to 0.6 in the five where those were compared, while another choice of orbitals often changes a share by 10 to 60% of itself."}, "notes": ["Our DFT code projects the states on free atoms' orbitals, made orthogonal by Löwdin's method, and our own script averages over energy, so counts and shares are approximate.", "A shell's centre is the mean energy of the middle 80% of its filled states, over all its element's atoms, and its marks are the means around their 10% and 90% points. Its count includes its share of the bonds, so a formally empty shell has one too.", "What a shell has below the lowest energy that is counted, as in the 2s bands of N, O and F, is left out, so its count can be short.", "Energies are from the valence-band top, and states are counted down to −12 eV. A shell may have gaps between its marks, so its centre is a mean and needn't be a level. Weight in a distant band can pull a mark far out, and the centre too.", "The U lowers the filled states of the shell that it acts on and raises the empty ones, so these figures depend on its size.", "The shares of the highest filled and the lowest empty state are means over any states that are degenerate with them. Those within 0.3 eV can differ, since a flatter band nearby can outweigh that state.", "The rest of the states lies in shells that aren't named, such as most elements' outer s, or in no orbital, as between the atoms. Most metals' empty p shells aren't projected on, so their neighbours' counts and shares take in part of that weight.", "The empty d shell of Sr is projected on for the shares, and not for the counts.", "The d shell of Sr is wide enough to take in part of the neighbours' states, so its weight in the filled states can be too high.", "The remaining notes are on the crystal's structure and ground state.", "r²SCAN+U can choose the wrong magnetic order, or give one to a crystal that really has none.", "With a U, an order of the d orbitals can distort a crystal far more than it really does."], "caution": "The crystal's structure or ground state is in some doubt; see the notes after the results.", "values": {"filled_shells": {"Cr 3d": {"electrons_per_atom": 3.9, "centre_eV": -5.12, "lower_mark_eV": -6.0, "upper_mark_eV": -1.5}, "O 2p": {"electrons_per_atom": 5.0, "centre_eV": -4.12, "lower_mark_eV": -5.7, "upper_mark_eV": -2.6}}, "shares_within_0.3_eV_of_the_valence_band_top_percent": {"Cr 3d": 48, "O 2p": 44, "Sr 4d": 3, "the rest": 4}, "shares_within_0.3_eV_of_the_conduction_band_bottom_percent": {"Cr 3d": 56, "O 2p": 36, "Sr 4d": 3, "the rest": 4}, "shares_of_the_highest_filled_state_percent": {"O 2p": 48, "Cr 3d": 46, "Sr 4d": 2, "the rest": 4}, "shares_of_the_lowest_empty_state_percent": {"Cr 3d": 57, "O 2p": 33, "Sr 4d": 4, "the rest": 6}, "other_spins_edge_below_the_valence_band_top_eV": 2.29, "other_spins_edge_above_the_conduction_band_bottom_eV": 0.88, "top_and_bottom_have_opposite_spins": false}, "structure": {"cell": {"a": 9.632, "b": 5.56, "c": 7.44, "beta": 115.4}, "sites": [["Sr", "2a", 0, 0, 0], ["Sr", "4c", 0.203, 0.9638, 0.6097], ["Cr", "4c", 0.0943, 0.4646, 0.783], ["O", "4c", 0.0129, 0.718, 0.2978], ["O", "4c", 0.0219, 0.2218, 0.3136], ["O", "4c", 0.175, 0.4201, 0.0302], ["O", "4c", 0.2312, 0.4673, 0.6955]], "relaxed_in": "r²SCAN+U (U = 1 eV on Cr)", "starting_structure": "a measured one from the Crystallography Open Database"}, "ground_state": {"method": "r²SCAN+U", "program": "our DFT code", "energy_above_hull_meV_per_atom": 0, "magnetic_order": "ferromagnetic"}, "notes_on_the_results": {"notes": ["The remaining notes are on the crystal's structure and ground state.", "The crystal's relaxation began in space group R-3m with 13 atoms in the primitive cell, and didn't keep that symmetry.", "The electrons with a U may settle in several states, and this is the lowest that a search found in this cell.", "In our tests on oxides of tetravalent or pentavalent Cr, so narrow a gap in r²SCAN with a U was typically a quarter of HSE06's. So it may be several times too narrow, though the only one that we could set against measurement was too wide."]}, "run_times": {"this_property": ["Our DFT code, r²SCAN+U single point with density of states, 2 runs (13 atoms, 245 k-points, 1,521-point k-mesh for the density of states, spin-polarised): 78 to 81 s each on 16 vCPUs (AMD EPYC).", "Of these, the runs added for the analysis of the shells used 21 vCPU-minutes.", "Of these, the runs added for the analysis of the band edges used 22 vCPU-minutes."]}}